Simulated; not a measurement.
{"material": "Two layers of SnSe₂, antiparallel, at +4% biaxial strain", "series": ["Two layers of SnSe₂, antiparallel: the biaxial strain changes"], "method": "Plane-wave PAW DFT in VASP, with static nuclei and a dipole correction, for a free-standing stack. It's relaxed in r²SCAN+rVV10 at 380 eV and 12×12 k-points, and again in each of rev-vdW-DF2, optB86b-vdW and LDA, on that method's own lattice. The lattice is the lone layer's, with the stated strain (positive is tensile). HSE06-D3(BJ) gives single points on the r²SCAN+rVV10 structures, at 350 eV and 9×9 k-points. Levels are generalised Kohn–Sham ones, on the mesh and the lines of symmetry, or for HSE06 on its mesh and at the main method's edges and valleys. Spin–orbit coupling is left out unless it's named, and starts with spin were tried in r²SCAN+rVV10. Each layer's type of structure is assumed, and it may never have been made in that form. The whole upper layer is shifted along the cell's long diagonal, and at each shift only its mean place in the plane is held. Each stacking keeps its symmetry, which in the hollows is threefold. Barriers and stresses are read from a Fourier series through those energies and slopes. Real bilayers switch by moving their walls, so the barrier gives no coercive field. The FFT grids are set by hand, so that compared runs share them, and VASP warns wherever one is under its accurate size.", "definitions": "In the eclipsed stacking the facing anions lie over each other, and the hollow ones are a third and two thirds of the cell's long diagonal from it. A stacking's letters are its planes' sites from the bottom, with capitals for the anions and a space between layers. Two layers are parallel if the sites run the same way from the first plane of each to its second. The binding energy is against the layers alone on the same lattice, per area of one interface, and a spacing is between the facing planes of atoms. The potential's step is the electrostatic potential in the vacuum above less that below, and so is positive where the dipole points up. An electron's vacuum level is that much higher below than above. The polarisation is the dipole per area, which is ε₀ times the step. The moved electrons are those that cross the middle of a gap as the layers are put together.", "known_errors": ["Against measurements, r²SCAN+rVV10's mean absolute error, as a share of their mean, is 16% for the steps of BN's and four dichalcogenides' parallel stacks of 2 to 6 layers (chiefly Wang et al., arXiv:2108.07659, and Cao et al., arXiv:2407.20303; 14 values, mostly too low; 18% in changes between like cases, with 13 of 16 the right way; mark met); 2.8% for a BN bilayer's steps up to 1.7 GPa (arXiv:2609.30491; 5 values, mostly too high; 13% in changes between like cases, with 10 of 10 the right way; mark met); 6% for the splittings at K between the layers of WSe₂ (2 values; 36% in changes between like cases, with 1 of 1 the right way; mark met); 7% for bilayers' shear modes (10 values, mostly too low; 29% in changes between like cases, with 4 of 4 the right way; mark met); 6% for their breathing modes (7 values, mostly too low; 48% in changes between like cases, with 5 of 5 the right way; mark met); 51% for a shear wall's width in WS₂ (Weston et al., arXiv:1911.12664, who don't define it; 1 value, too high; mark missed); 0.3% for hexagonal layers' lattice constants, against their bulk crystals' (11 values, mostly too high; 2.2% in changes between like cases, with 53 of 53 the right way; mark met); 1.6% for the distances between layers' middles, against their bulk crystals' (13 values, mostly too high; 3.4% in changes between like cases, with 67 of 67 the right way; mark met). The marks are our own, and were set beforehand.", "Barriers and binding energies weren't checked against measurements. In an early sample of these bilayers, the bridge's energy differs from the RPA's by 6% (40 cases, and 30% at worst) in r²SCAN+rVV10, and by 77% (40 cases, mostly above, and 124% at worst) in HSE06-D3(BJ). Neither the RPA nor HSE06-D3(BJ) has its own spacings, on which that energy depends steeply.", "The LDA has no long-range dispersion. Its binding energies in an early sample of bilayers differ from r²SCAN+rVV10's by 34% (144 cases, mostly below, and 50% at worst).", "In an early sample, Quantum ESPRESSO differs from VASP by 7% (47 cases, mostly below, and at worst −9.9 against +1.9 mV) in the step, and 11% (56 cases, mostly below, and 18% at worst) in the bridge's energy. Each such percentage is the sum of the differences' sizes over the sum of the values'. A later case can differ by more than the sample's worst.", "A Janus layer's own step differs between the codes through Quantum ESPRESSO's potentials, which were made for PBE. In one MoSSe layer its step is 11% under VASP's with PseudoDojo's and 5% over with SG15's, while harder potentials move VASP's by under 2%.", "Band edges and gaps weren't checked against measurements. These methods' gaps, HSE06's included, are usually under a free layer's quasiparticle gap."], "layers_from_the_bottom": [{"layer": "SnSe₂", "structure": "octahedral (T)", "r²SCAN+rVV10": {"own_lattice_constant_A": 3.816, "strain_percent": 4.0, "size_of_its_own_step_V": 0.0}}], "symmetry": "The two hollow stackings are each other's mirror images, with the same energy and opposite dipoles. So only the first is listed, and the bridge and the eclipsed stacking have no vertical dipole.", "lattice_constant_A": {"r²SCAN+rVV10": 3.968, "rev-vdW-DF2": 3.992, "optB86b-vdW": 3.984, "LDA": 3.922}, "binding_energy_in_the_lower_hollow_meV_per_A2": {"r²SCAN+rVV10": 16.34, "LDA": 16.87}, "stackings": {"first hollow": {"sites": "AbC AcB", "spacing_A": {"r²SCAN+rVV10": 2.957, "rev-vdW-DF2": 2.675, "optB86b-vdW": 2.699, "LDA": 2.511}, "potential's_step_mV": {"r²SCAN+rVV10": 30.7, "rev-vdW-DF2": 44.2, "optB86b-vdW": 43.4, "LDA": 57.9, "HSE06-D3(BJ)": 29.5}, "upward_force_left_on_the_upper_layer_eV_per_A_per_cell": {"HSE06-D3(BJ)": -0.108}, "electrons_moved_up_1e12_per_cm2": {"r²SCAN+rVV10": [-0.99]}, "rise_of_the_mean_potential_at_the_atoms_between_the_layers_mV": {"r²SCAN+rVV10": 32.1, "rev-vdW-DF2": 49.0, "rev-vdW-DF2 with spin–orbit coupling": 50.0, "optB86b-vdW": 47.7, "LDA": 64.1, "HSE06": 28.5}, "shear_mode_of_rigid_layers_per_cm": {"r²SCAN+rVV10": 18.7, "optB86b-vdW": 21.4, "LDA": 24.3}, "breathing_mode_of_rigid_layers_per_cm": {"r²SCAN+rVV10": 26.8, "rev-vdW-DF2": 30.4, "optB86b-vdW": 29.6, "LDA": 36.2}, "gap_eV": {"r²SCAN+rVV10": 0.921, "rev-vdW-DF2": 0.456, "rev-vdW-DF2 with spin–orbit coupling": 0.434, "optB86b-vdW": 0.49, "LDA": 0.391, "HSE06": 1.338}, "valence_and_conduction_edges_against_the_vacuum_above_eV": {"r²SCAN+rVV10": [-6.422, -5.501], "rev-vdW-DF2": [-6.126, -5.67], "rev-vdW-DF2 with spin–orbit coupling": [-6.081, -5.647], "optB86b-vdW": [-6.103, -5.613], "LDA": [-6.018, -5.627], "HSE06": [-6.673, -5.335]}, "their_places": {"r²SCAN+rVV10": ["0.41 of the way from Γ to K, with 50% and 50% on the layers from the bottom", "M, with 32% and 68% on the layers from the bottom"], "rev-vdW-DF2 with spin–orbit coupling": ["0.41 of the way from Γ to K, with 51% and 49% on the layers from the bottom", "M, with 31% and 69% on the layers from the bottom"], "HSE06": ["0.41 of the way from Γ to K, with 50% and 50% on the layers from the bottom", "M, with 35% and 65% on the layers from the bottom"]}}, "bridge": {"sites": "midway between the hollows", "energy_over_the_first_hollow_meV_per_cell": {"r²SCAN+rVV10": 27.46, "LDA": 46.51, "HSE06-D3(BJ)": 42.19}, "spacing_A": {"r²SCAN+rVV10": 3.141, "LDA": 2.668}, "upward_force_left_on_the_upper_layer_eV_per_A_per_cell": {"HSE06-D3(BJ)": -0.099}}, "eclipsed": {"sites": "AbC CbA", "energy_over_the_first_hollow_meV_per_cell": {"r²SCAN+rVV10": 111.53, "LDA": 168.26, "HSE06-D3(BJ)": 177.54}, "spacing_A": {"r²SCAN+rVV10": 3.944, "rev-vdW-DF2": 3.829, "optB86b-vdW": 3.826, "LDA": 3.757}, "upward_force_left_on_the_upper_layer_eV_per_A_per_cell": {"HSE06-D3(BJ)": -0.071}}}, "sliding_between_the_hollows": {"change_in_the_step_from_the_first_to_the_second_mV": {"r²SCAN+rVV10": -61.4, "rev-vdW-DF2": -88.3, "optB86b-vdW": -86.8, "LDA": -115.9, "HSE06-D3(BJ)": -59.1}, "half_the_change_in_polarisation_pC_per_m": {"r²SCAN+rVV10": 0.272, "rev-vdW-DF2": 0.391, "optB86b-vdW": 0.384, "LDA": 0.513, "HSE06-D3(BJ)": 0.262}, "methods_agree_on_that_change's_sign": "yes", "barrier_from_the_lower_hollow_meV_per_cell": {"r²SCAN+rVV10": 27.46, "LDA": 46.51}, "barrier_from_the_lower_hollow_meV_per_A2": {"r²SCAN+rVV10": 2.014, "LDA": 3.491}, "largest_shear_stress_out_of_the_lower_hollow_MPa": {"r²SCAN+rVV10": 445.0, "LDA": 810.0}}, "lone_wall_between_opposite_domains": {"model": "These are worked out from each method's sliding curve and the layer's stiffness, by the continuum Frenkel–Kontorova model of two flat sheets that share the strain, and not from a cell with a wall in it. A shear wall runs along the slip, and a tensile one across it. The width is the slip over its steepest gradient.", "layer's_C11_and_C12_N_per_m": {"r²SCAN+rVV10": [48.9, 9.9], "rev-vdW-DF2": [43.3, 8.4], "optB86b-vdW": [44.1, 8.5], "LDA": [47.8, 9.5]}, "shear_wall's_energy_eV_per_nm": {"r²SCAN+rVV10": 0.756, "optB86b-vdW": 0.82, "LDA": 0.929}, "shear_wall's_width_nm": {"r²SCAN+rVV10": 2.82, "optB86b-vdW": 2.32, "LDA": 2.09}, "tensile_wall's_energy_eV_per_nm": {"r²SCAN+rVV10": 1.197, "optB86b-vdW": 1.292, "LDA": 1.467}, "tensile_wall's_width_nm": {"r²SCAN+rVV10": 4.46, "optB86b-vdW": 3.66, "LDA": 3.31}}, "r²SCAN+rVV10_along_the_long_diagonal": {"shift_from_the_eclipsed_stacking_A": [0.0, 1.146, 2.291, 2.864, 3.437], "energy_meV_per_cell": [111.53, 76.48, 0.0, 15.63, 27.46], "spacing_A": [3.944, 3.548, 2.957, 3.052, 3.141], "potential's_step_mV": [0.0, 6.9, 30.7, 22.8, 0.0]}, "r²SCAN+rVV10_structure_in_the_first_hollow": {"cell_A": [[3.4366, -1.9841, 0.0], [3.4366, 1.9841, 0.0], [0.0, 0.0, 24.0]], "fractional_positions": {"Se": "0.0000 0.0000 0.3107; 0.6667 0.6667 0.4384; 0.0000 0.0000 0.5616; 0.3333 0.3333 0.6892", "Sn": "0.3333 0.3333 0.3745; 0.6667 0.6667 0.6255"}}, "run_times": ["r²SCAN+rVV10 relaxation in VASP, 8 runs (3 to 6 atoms): 62 to 605 s each on 8 vCPUs (AMD EPYC, Intel Xeon).", "r²SCAN+rVV10 relaxation in VASP, 4 runs (6 atoms): 434 to 572 s each on 16 vCPUs (AMD EPYC).", "r²SCAN+rVV10 single point and bands in VASP (6 atoms): 175 s on 16 vCPUs (AMD EPYC).", "r²SCAN+rVV10 single points in VASP (6 atoms): 622 s on 8 vCPUs (AMD EPYC).", "rev-vdW-DF2 relaxation in VASP, 10 runs (3 to 6 atoms): 47 to 434 s each on 8 vCPUs (AMD EPYC, Intel Xeon).", "rev-vdW-DF2 single point and bands in VASP (6 atoms): 72 s on 16 vCPUs (Intel Xeon).", "rev-vdW-DF2 single point and bands with spin–orbit coupling in VASP (6 atoms): 223 s on 32 vCPUs (Intel Xeon).", "rev-vdW-DF2 single points in VASP (6 atoms): 245 s on 8 vCPUs (AMD EPYC).", "optB86b-vdW relaxation in VASP, 10 runs (3 to 6 atoms): 38 to 675 s each on 8 vCPUs (AMD EPYC, Intel Xeon).", "optB86b-vdW single point and bands in VASP (6 atoms): 99 s on 16 vCPUs (AMD EPYC).", "optB86b-vdW single points in VASP (6 atoms): 231 s on 8 vCPUs (AMD EPYC).", "LDA relaxation in VASP, 10 runs (3 to 6 atoms): 24 to 353 s each on 8 vCPUs (AMD EPYC, Intel Xeon).", "LDA single point and bands in VASP (6 atoms): 64 s on 16 vCPUs (AMD EPYC).", "LDA single points in VASP (6 atoms): 224 s on 8 vCPUs (Intel Xeon).", "HSE06-D3(BJ) single point in VASP, 3 runs (6 atoms): 926 to 1,838 s each on 32 vCPUs (AMD EPYC).", "r²SCAN+rVV10 single points with spin in VASP (6 atoms): 625 s on 8 vCPUs (AMD EPYC).", "r²SCAN+rVV10 single points of the layers, together and alone, in VASP (6 atoms): 241 s on 8 vCPUs (Intel Xeon)."]}